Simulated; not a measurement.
{"formula": "Ta2CS2", "space_group": "P-3m1", "property": "vacancy", "of": {"defect": "Ta vacancy", "charge": 0}, "method": {"name": "r²SCAN+rVV10 supercell, relaxed in a fixed cell", "program": "dft", "known_error": "In 25 pure metals the vacancy's energy was 0.3 eV from the measured one on average and up to 1.1 eV off; no alloy or metallic compound was checked, and of magnetic compounds only two oxides, whose O vacancies were 0.3 and 0.9 eV too high."}, "notes": ["It is in a supercell of 60 atoms that repeats every 10.8 Å.", "In the compound the chemical potential of Ta is at most its element's, and wherever it is lower, the vacancy costs less by as much.", "The values leave out spin–orbit coupling."], "structure": {"cell": {"a": 3.275, "c": 8.623}, "sites": [["Ta", "2d", "1/3", "2/3", 0.1369], ["C", "1a", 0, 0, 0], ["S", "2d", "1/3", "2/3", 0.6769]], "relaxed_in": "r²SCAN+rVV10", "starting_structure": "a calculated one from the Materials Project"}, "values": {"formation_energy_with_its_atom_put_in_its_element_eV": 5.47, "the_same_with_no_atom_moved_eV": 6.27, "element_as": "bcc Ta (space group Im-3m)", "change_of_net_moment_muB": 0.0}, "ground_state": {"method": "r²SCAN+rVV10", "program": "dft", "energy_above_hull_meV_per_atom": 14, "magnetic_order": "none"}, "notes_on_the_results": {"notes": ["Relaxing moves the nearest atoms: 3 C by 0.08 Å outwards; 3 S by 0.08 Å inwards.", "A learned potential (PET-OMat) gave DFT its first guess, and found no other low minimum by pushing the atoms around this vacancy.", "The remaining notes are on the crystal's structure and ground state.", "The crystal lies 14 meV per atom above another structure of this formula, one from our own calculations in space group P3m1."]}, "run_times": {"this_property": ["The learned potential PET-OMat, relaxations of a supercell with a vacancy (59 atoms, 1 defect position): 29 s on 16 vCPUs (AMD EPYC).", "r²SCAN+rVV10 relaxation in a fixed cell, 2 runs (3×3×3 k-mesh): 22 s (59 atoms, 7 steps) and 32 s (60 atoms, 5 steps) on 16 vCPUs (AMD EPYC).", "r²SCAN+rVV10 single point, 4 runs (59 atoms): from 18 s (3×3×3 k-mesh) to 75 s (162 k-points) on 16 vCPUs (AMD EPYC), summing to 2.6 min.", "r²SCAN+rVV10 single point, 2 runs (5 atoms): 8 s (324 k-points) and 14 s (1,944 k-points) on 4 vCPUs (AMD EPYC).", "Together these used 65 vCPU-minutes.", "Its runs, timed or not, include those on the perfect crystal, but not any shared ones behind its element's energy."]}}